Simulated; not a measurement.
{"formula": "MgNbRu2", "space_group": "P4/mmm", "property": "optical response and colour of a metal", "method": {"name": "r²SCAN", "program": "dft", "known_error": "In our tests on 21 metals, its reflectance near 633 nm missed the measured one by 4 percentage points in the median, but by 19 to 28 in copper, TiN and AuAl₂, and in an earlier test by 38 in VN."}, "notes": ["The spectrum is that of independent particles, without local fields or spin–orbit coupling. The free electrons' damping isn't calculated, but taken as 0.1 eV. The transitions between bands are smeared by 0.1 eV, and their lifetimes, which would smooth peaks and dips, are left out.", "A reflectance is a flat surface's at normal incidence, and the colour is that of its mirror reflection in daylight. They and ε are means over polarisations. The film is free-standing and has that mean ε, and the sunlight is AM1.5G. The sphere is far smaller than the wavelength, and a value for a range is a mean over photon energy.", "The lowest plasmon is taken as the first energy at which ε₁ rises through zero with an ε₂ under 2, or under 5 if that zero is sharp. The strongest peak of energy loss can lie far higher. Over 8 eV ε₁ often grazes zero, so the plasmon can be many eV wide, and another zero could have counted. Its energy hasn't been tested against measurement."], "values": {"unscreened_plasma_energy_of_free_electrons_eV": 5.61, "least_unscreened_plasma_energy_over_polarisations_eV": 5.06, "polarisation_of_plasmon_and_onset": "along c", "lowest_plasmon_eV": 15.23, "interband_onset_eV": null, "reflectance_percent": {"450 nm": 62, "550 nm": 59, "633 nm": 54, "650 nm": 53}, "permittivity_at_633_nm": {"ε1": 23, "ε2": 27}, "interband_ε2": {"0.5 eV": 30, "0.75 eV": 20, "1 eV": 14, "1.25 eV": 13, "1.5 eV": 15, "2 eV": 28, "3 eV": 33, "5 eV": 8.4}, "colour_CIELAB": {"L*": 81, "a*": -2, "b*": -3, "C*": 4}, "sunlight_absorbed_by_an_opaque_piece_percent": 42, "daylight_through_a_10_nm_film_percent": 11, "width_of_hyperbolic_range_eV": 0.0, "absorption_of_a_small_sphere_in_water_um2_per_um3": {"400 to 700 nm": 6.4, "700 to 1350 nm": 5.3}, "mean_interband_ε2_from_800_to_2500_nm": 17}, "structure": {"cell": {"a": 4.376, "c": 3.151}, "sites": [["Mg", "1a", 0, 0, 0], ["Nb", "1c", 0.5, 0.5, 0], ["Ru", "2e", 0, 0.5, 0.5]], "relaxed_in": "r²SCAN", "starting_structure": "a calculated one from the Open Quantum Materials Database"}, "ground_state": {"method": "r²SCAN", "program": "dft", "energy_above_hull_meV_per_atom": 54, "magnetic_order": "none"}, "notes_on_the_results": {"notes": ["The free electrons' plasma energy is 5.61 eV (5.1 across c and 6.6 along c). The plasmon is given for light polarised along c, where the crystal conducts best. That polarisation's ε₁ first rises through zero at 1.32 eV, but with an ε₂ of 13 that is too damped to count as a plasmon. The lowest zero that is sharp, or has little loss, is the plasmon at 15.23 eV.", "Up to 8 eV, the mean ε₂ of the transitions between bands has a local peak of 39 at 2.4 eV. For light polarised along c, the ε₂ of the transitions between bands is already over 1 at 0.3 eV, the lowest energy that is looked at, so no onset is given. A clear window, in which it stays under 1 just above the plasmon, is looked for only where the plasmon lies under 5 eV.", "At 633 nm, depending on the polarisation, it reflects 55% across c and 53% along c, a contrast of 3 points by the unrounded values.", "Between 0.5 and 5 eV, a small sphere of it in water absorbs with its most prominent peak at 1.21 eV, where its cross-section for each volume is 6.7 μm² per μm³ and ε is −5.9 + 13i for the polarisation that absorbs most. By 5 eV that cross-section has risen further, to 57. The sphere's plasmon needs ε₁ near −3.5 and a small ε₂.", "From 1.07 eV to 1.32 eV, ε₁ is negative for one polarisation and positive for another, and that is the widest of several such stretches. But to count as hyperbolic it has to be larger in size than ε₂ in both, and no such range is 0.05 eV wide. Within that stretch it comes nearest at 1.19 eV, where ε is 7.5 + 15i across c and −7.1 + 13i along c.", "The remaining notes are on the crystal's structure and ground state.", "The crystal lies 54 meV per atom above another structure of this formula, one from OQMD in space group P4/mmm too but with its atoms arranged differently."]}, "run_times": {"this_property": ["r²SCAN single point with independent-particle optics (4 atoms, 980 k-points, 490-point k-mesh for the optics, 63 bands, k·p interpolation between the k-points): 26 s on 4 vCPUs (Intel Xeon)."]}}